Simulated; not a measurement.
{"formula": "La2TiRh4Sb3", "space_group": "P-4m2", "property": "relaxed structure and formation energy", "method": {"name": "r²SCAN", "program": "dft", "known_error": "On compounds other than oxides and halides in our tests, it missed measured formation enthalpies by 0.06 eV per atom and volumes by 1.6% on average. Its competing phases and elements may have used any of our builds. Put on one zero, their energies agreed within 0.13 meV per atom in nine of ten, but about one magnetic run in fifty ended in another state."}, "notes": ["A learned potential took the relaxation's first steps, and DFT finished it. No distortion of lower symmetry was looked for, except any that an order of spins or orbitals brings, so the crystal may be unstable against one.", "The values with spin–orbit coupling rest on a further run, with no atom moved and the spins started along c. All the others leave it out.", "The hull is built from a list of measured and predicted phases of these elements, in the same method. Most of those were relaxed by a learned potential and then loosely by DFT, which in a few left the potential's cell as it was.", "In our tests the cohesive energies of 22 transition metals missed by 0.4 eV per atom on average, and a compound carries its elements' errors in proportion.", "The states at the Fermi level are averaged over about 0.1 eV.", "A label such as Rh1 counts that element's sites, in the structure's order.", "Our list of phases has no other structure of this formula, so none was compared.", "r²SCAN can give a metal moments that are too large, or that the real one lacks, and can choose the wrong order."], "caution": "Some of these results are doubtful; see the notes after them.", "values": {"formation_energy_eV_per_atom": -0.957, "energy_above_hull_meV_per_atom": 67, "cohesive_energy_eV_per_atom": 5.15, "band_gap_eV": 0.0, "states_at_fermi_level_per_eV_per_atom": 0.64, "unenhanced_sommerfeld_coefficient_mJ_per_K2_per_mol_of_atoms": 1.52, "density_g_per_cm3": 8.67, "volume_Å3_per_atom": 21.12, "magnetic_order": "ferromagnetic", "kind_of_order_is_decided_in_this_method": false, "net_moment_μB_per_formula_unit": 1.83, "formation_energy_with_spin_orbit_eV_per_atom": -0.954, "band_gap_with_spin_orbit_eV": 0.0, "states_at_fermi_level_with_spin_orbit_per_eV_per_atom": 0.66, "dimensions_of_bonding": 3, "is_polar": false, "nearest_neighbours_Å": {"Rh–Sb": 2.6, "Ti–Rh": 2.6, "La–Sb": 3.36}, "neighbours": {"La": "6 Sb (4 at 3.36 and 2 at 3.51 Å), 8 Rh (4 at 3.39 and 4 at 3.49 Å) and 2 Ti at 3.51 Å [1 more Sb at 4.16 Å]", "Ti": "4 Rh at 2.60 Å, 4 Sb at 3.12 Å and 4 La at 3.51 Å [distorted cuboctahedron]", "Rh1 and Rh2": "4 Sb at 2.64 Å, 4 Rh at 3.12 Å and 4 La at 3.49 Å", "Rh3": "3 Sb at 2.60 Å, 2 Ti at 2.60 Å and 4 La at 3.39 Å", "Sb1": "4 Rh at 2.60 Å, 4 Ti at 3.12 Å and 4 La at 3.51 Å [distorted cuboctahedron]", "Sb2": "5 Rh (1 at 2.60 and 4 at 2.64 Å) and 4 La at 3.36 Å"}, "lowest_mixture_of_other_formulas": [{"formula": "Ti2Rh5Sb", "space_group": "Pbam", "share_of_atoms": 0.4, "formation_energy_eV_per_atom": -0.791, "structure_is_from": "Alexandria"}, {"formula": "LaRh2Sb2", "space_group": "P4/nmm", "share_of_atoms": 0.25, "formation_energy_eV_per_atom": -0.944, "structure_is_by_analogy": true}, {"formula": "LaSb", "space_group": "Fm-3m", "share_of_atoms": 0.2, "formation_energy_eV_per_atom": -1.534, "structure_is_from": "the Materials Project"}, {"formula": "LaRhSb", "space_group": "Pnma", "share_of_atoms": 0.15, "formation_energy_eV_per_atom": -1.1, "structure_is_from": "the Materials Project"}], "energy_above_that_mixture_meV_per_atom": 67}, "structure": {"cell": {"a": 4.407, "c": 10.875}, "sites": [["La", "2g", 0, 0.5, 0.2508], ["Ti", "1a", 0, 0, 0], ["Rh", "1c", 0.5, 0.5, 0.5], ["Rh", "1d", 0, 0, 0.5], ["Rh", "2g", 0, 0.5, 0.8725], ["Sb", "1b", 0.5, 0.5, 0], ["Sb", "2g", 0, 0.5, 0.6333]], "relaxed_in": "r²SCAN", "before_relaxation": {"source": "a calculated one from the Alexandria database", "space_group": "P-4m2", "cell": {"a": 4.394, "c": 11.033}, "sites": [["La", "2g", 0, 0.5, 0.2498], ["Ti", "1a", 0, 0, 0], ["Rh", "1c", 0.5, 0.5, 0.5], ["Rh", "1d", 0, 0, 0.5], ["Rh", "2g", 0, 0.5, 0.8712], ["Sb", "1b", 0.5, 0.5, 0], ["Sb", "2g", 0, 0.5, 0.6352]]}}, "notes_on_the_results": {"notes": ["The formation energy is relative to double hcp La, ω-Ti (lower in r²SCAN than its usual form), fcc Rh and rhombohedral Sb.", "The magnetic order is undecided, since the lowest states are too close to rank with confidence."]}, "run_times": {"relaxation_and_ground_state": ["The learned potential PET-MAD, first guess at the structure, which DFT may not use (10 atoms): 9 s on 4 vCPUs (AMD EPYC).", "r²SCAN single point, 7 runs (10 atoms): from 20 s (144 k-points, light settings) to 2.5 min (144 k-points, spin-polarised, light settings) on 4 vCPUs, summing to 6.5 min.", "r²SCAN single point, 9 runs (spin-polarised): from 21 s (20 atoms, 72 k-points, light settings) to 94 s (20 atoms, 256 k-points) on 16 vCPUs (AMD EPYC), summing to 7.4 min.", "r²SCAN relaxation, 3 runs (spin-polarised): from 23 s (10 atoms, 196 k-points, 5 steps) to 2.7 min (20 atoms, 256 k-points, 4 steps) on 16 vCPUs, summing to 5.1 min.", "r²SCAN single point, 3 runs (20 atoms, 72 k-points, spin-polarised, light settings): 2.6 to 3.2 min each on 16 vCPUs (AMD EPYC), summing to 8.8 min.", "r²SCAN single point with band energies (10 atoms, 512 k-points, bands at 121 k-points, spin-polarised): 46 s on 16 vCPUs (AMD EPYC).", "r²SCAN single point with density of states (10 atoms, 147 k-points, 1,176-point k-mesh for the density of states, spin-polarised): 25 s on 16 vCPUs (AMD EPYC).", "r²SCAN+SOC single point with density of states (10 atoms, 147 k-points, 1,176-point k-mesh for the density of states): 66 s on 16 vCPUs (AMD EPYC).", "Together these used 6.7 vCPU-hours."]}}